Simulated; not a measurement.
{"material": "amorphous Ta₈₀P₂₀", "family": "amorphous metals", "design": {"base": "Ta", "second": "P", "second_percent": 20, "third": null, "third_percent": 0, "fourth": null, "fourth_percent": 0}, "nominal_atomic_percent": {"P": 20.0, "Ta": 80.0}, "method": "One cell of this glass, which learned potentials quenched from the melt and DFT then relaxed. One cell's values scatter about the glass's. So fast a quench leaves more disorder than a real glass has, and the composition may really crystallise or unmix. VASP then calculated the cells in r²SCAN at one k-point, without spin. A cell counts as relaxed if no force is over 0.15 eV/Å. A learned potential proposes how the ions follow a strain, and directions in which it slides are pinned. That can leave one cell's modulus a fifth too high. The moduli are Voigt's averages, an upper bound. Neighbours are counted within the mean of their solid-angle shells (but within 0.4 Å of the sum of their covalent radii for a pair of B or P with B, Si, P or Ge), and their means are over the atoms. The mean bond length is over all those pairs. The check against measurements used each kind of bond's median instead, and not this mean. The formation energy is from the elements' crystals and molecules, whose runs had their own cutoff and k-meshes, with no correction.", "check_against_measurements": {"summary": "Against measurements on amorphous metals, this method's mean error, and its root-mean-square error in a change, were: density 3% high and 9% (31 cases); Young's modulus 9% low and 17% (58 cases, and 2 with no value). Over amorphous materials of all sorts, they were 1% high and 2% for 50 bond lengths, and 1% high and 13% for 53 coordination numbers. No formation energy or thermal conductivity was compared. Magnetisations were compared almost only for alloys rich in Fe, Co and Ni. The spins start parallel, so a dilute alloy can keep a moment here and really be no ferromagnet, as Co₄₅Y₅₅ did, with 0.12 T.", "properties": {"density": {"bar": "missed, with an error in a change of 9%, against a bar of 5.5% and 80% for predicting no change", "least_change_taken_as_resolved": "10%"}, "Young's modulus": {"bar": "missed, with an error in a change of 17% (20% among films), against a bar of 11% and 81% for predicting no change", "least_change_taken_as_resolved": "22%"}}}, "atoms_in_the_cell": {"P": 20, "Ta": 80}, "density_g_per_cm3": 14.606, "youngs_modulus_gpa": null, "mean_coordination": 12.24, "mean_bond_length_angstrom": 2.948, "formation_energy_ev_per_atom": -0.279, "bulk_modulus_gpa": null, "shear_modulus_gpa": null, "failures": [], "structure_from_the_learned_potential": {"cubic_cell_side_angstrom": 11.973, "positions_angstrom": {"P": [[1.898, 1.614, 9.559], [3.101, 10.009, 9.165], [0.578, 2.408, 0.589], [7.355, 8.248, 5.429], [10.005, 1.669, 8.645], [4.18, 7.522, 5.076], [9.265, 11.745, 2.092], [3.968, 11.637, 6.838], [6.92, 2.038, 2.798], [4.704, 3.709, 5.082], [10.22, 10.546, 5.016], [0.996, 1.489, 5.593], [9.872, 4.374, 3.33], [1.152, 10.51, 2.931], [5.349, 8.946, 0.569], [4.826, 5.551, 8.904], [8.494, 3.971, 7.471], [5.113, 10.847, 3.634], [6.551, 0.111, 10.21], [6.846, 5.803, 11.86]], "Ta": [[0.623, 10.113, 5.547], [7.977, 6.118, 6.523], [4.647, 11.394, 11.743], [8.567, 0.566, 4.28], [4.969, 3.701, 2.523], [2.84, 2.44, 3.856], [10.501, 7.197, 1.324], [3.042, 8.618, 11.327], [10.467, 7.134, 8.412], [0.279, 3.173, 3.02], [10.24, 4.537, 9.399], [1.924, 0.581, 1.659], [7.378, 5.459, 9.229], [0.207, 6.775, 10.89], [7.382, 9.716, 11.023], [10.773, 0.38, 6.661], [7.453, 7.741, 1.317], [10.574, 5.137, 6.283], [4.503, 1.49, 9.605], [5.849, 3.721, 7.379], [11.478, 11.775, 9.725], [10.93, 4.608, 0.704], [3.081, 9.171, 6.716], [8.422, 9.633, 3.524], [0.818, 8.995, 9.086], [0.555, 9.544, 0.521], [9.52, 9.609, 0.971], [8.358, 3.788, 11.569], [8.111, 10.692, 6.378], [8.717, 6.615, 3.764], [11.888, 5.984, 3.645], [2.841, 11.599, 4.56], [2.075, 11.471, 10.885], [2.096, 4.438, 1.297], [3.412, 9.971, 1.867], [2.978, 5.699, 10.97], [8.978, 6.891, 10.983], [5.353, 4.07, 10.889], [4.53, 6.543, 1.359], [6.107, 0.526, 7.674], [6.739, 10.871, 1.629], [3.269, 2.361, 11.817], [10.69, 9.834, 7.622], [5.61, 7.302, 7.261], [11.475, 0.362, 3.642], [7.727, 3.615, 4.727], [2.237, 8.343, 3.84], [7.538, 4.701, 2.027], [3.059, 7.366, 8.819], [3.498, 5.595, 6.582], [7.619, 2.378, 9.412], [1.606, 11.669, 7.718], [3.329, 2.058, 6.696], [4.579, 0.845, 2.273], [6.351, 1.864, 0.285], [0.777, 7.26, 6.192], [2.825, 5.453, 3.793], [5.713, 8.439, 3.24], [0.829, 5.555, 8.366], [1.515, 7.097, 1.432], [5.94, 5.846, 4.426], [11.362, 0.101, 0.674], [8.7, 0.315, 11.647], [5.538, 9.955, 8.828], [10.597, 2.243, 10.961], [10.247, 9.342, 10.39], [5.683, 1.175, 4.973], [5.561, 9.987, 5.876], [11.364, 8.76, 3.383], [1.253, 4.15, 5.787], [8.646, 11.478, 8.905], [8.266, 1.646, 6.721], [3.013, 3.815, 8.797], [9.33, 2.278, 1.976], [0.26, 2.58, 7.901], [9.912, 8.081, 5.702], [8.016, 8.509, 8.429], [0.863, 3.872, 10.603], [5.664, 7.455, 10.447], [10.607, 2.623, 5.059]]}}, "structure_relaxed_by_dft": {"cubic_cell_side_angstrom": 11.973, "positions_angstrom": {"P": [[1.778, 1.649, 9.739], [3.172, 10.045, 9.263], [0.218, 2.456, 0.901], [7.389, 8.294, 5.484], [9.989, 1.619, 8.669], [4.225, 7.616, 5.113], [9.162, 11.761, 2.044], [3.986, 11.613, 6.88], [6.986, 2.137, 2.775], [4.525, 3.77, 5.025], [10.21, 10.61, 4.935], [1.029, 1.418, 5.696], [9.932, 4.462, 3.443], [1.162, 10.592, 2.883], [5.297, 8.893, 0.556], [4.823, 5.512, 8.858], [8.581, 3.985, 7.445], [5.066, 10.821, 3.589], [6.539, 0.061, 10.141], [6.786, 5.717, 11.85]], "Ta": [[0.635, 10.216, 5.495], [8.007, 6.109, 6.463], [4.647, 11.311, 11.668], [8.568, 0.584, 4.26], [5.001, 3.764, 2.493], [2.803, 2.386, 3.785], [10.47, 7.268, 1.284], [3.002, 8.566, 11.363], [10.485, 7.097, 8.398], [0.242, 3.375, 3.277], [10.291, 4.543, 9.471], [1.92, 0.682, 1.63], [7.375, 5.441, 9.178], [0.216, 6.755, 10.885], [7.314, 9.662, 10.982], [10.797, 0.328, 6.706], [7.419, 7.725, 1.244], [10.648, 5.166, 6.146], [4.448, 1.394, 9.539], [5.874, 3.757, 7.26], [11.436, 11.734, 9.768], [10.847, 4.684, 0.784], [3.022, 9.215, 6.787], [8.351, 9.659, 3.519], [0.856, 9.004, 9.144], [0.533, 9.477, 0.467], [9.431, 9.638, 0.912], [8.332, 3.691, 11.602], [8.139, 10.679, 6.37], [8.691, 6.668, 3.742], [11.912, 6.152, 3.639], [2.86, 11.623, 4.578], [2.037, 11.494, 10.95], [2.018, 4.351, 1.361], [3.396, 10.01, 1.822], [3.034, 5.611, 11.0], [8.945, 6.815, 10.99], [5.389, 3.953, 10.72], [4.501, 6.497, 1.326], [6.167, 0.485, 7.625], [6.636, 10.85, 1.587], [3.394, 2.386, 11.824], [10.735, 9.809, 7.62], [5.618, 7.283, 7.279], [11.586, 0.479, 3.703], [7.812, 3.664, 4.709], [2.25, 8.4, 3.864], [7.738, 4.807, 1.995], [3.066, 7.347, 8.849], [3.517, 5.63, 6.579], [7.614, 2.343, 9.388], [1.66, 11.718, 7.813], [3.4, 2.042, 6.618], [4.615, 0.895, 2.284], [6.305, 1.761, 0.226], [0.764, 7.259, 6.197], [2.836, 5.541, 3.762], [5.69, 8.412, 3.189], [0.847, 5.512, 8.395], [1.503, 7.077, 1.42], [5.915, 5.81, 4.439], [11.336, 0.008, 0.694], [8.674, 0.264, 11.589], [5.583, 9.922, 8.759], [10.58, 2.22, 10.975], [10.232, 9.251, 10.358], [5.76, 1.146, 4.926], [5.542, 9.958, 5.809], [11.327, 8.875, 3.281], [1.371, 4.12, 5.839], [8.641, 11.404, 8.903], [8.275, 1.663, 6.706], [3.026, 3.728, 8.763], [9.523, 2.281, 2.037], [0.248, 2.6, 7.971], [9.954, 8.128, 5.671], [8.024, 8.464, 8.372], [0.846, 3.853, 10.735], [5.634, 7.383, 10.433], [10.553, 2.577, 5.183]]}}, "notes_on_the_results": {"why_null": "Values of youngs_modulus_gpa, bulk_modulus_gpa and shear_modulus_gpa that aren't known to be sound are left out."}, "run_times": ["melt and quench on the learned potential PET-MAD-S 1.6, 6 runs (100 atoms): 6,676 to 6,729 s each on 4 vCPUs (AMD EPYC).", "r²SCAN relaxation in VASP, 6 runs (100 atoms): 981 to 3,443 s each on 16 vCPUs (AMD EPYC, Intel Xeon).", "r²SCAN elastic constants in VASP, 6 runs (100 atoms): 1,158 to 2,008 s each on 16 vCPUs (AMD EPYC, Intel Xeon)."]}